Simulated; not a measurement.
{"formula": "CaCu2Ge2", "space_group": "P4/nmm", "property": "relaxed structure and formation energy", "method": {"name": "r²SCAN", "program": "dft", "known_error": "On alloys and other crystals with few anions or none in our tests, it missed measured formation enthalpies by 0.05 eV per atom and volumes by 1.5% on average. Its competing phases and elements may have used any of our builds. Put on one zero, their energies agreed within 0.13 meV per atom in nine of ten, but about one magnetic run in fifty ended in another state."}, "notes": ["A learned potential took the relaxation's first steps, and DFT finished it. No distortion of lower symmetry was looked for, except any that an order of spins or orbitals brings, so the crystal may be unstable against one.", "The hull is built from a list of measured and predicted phases of these elements, in the same method. Most of those were relaxed by a learned potential and then loosely by DFT, which in a few left the potential's cell as it was.", "In our tests the cohesive energies of 22 transition metals missed by 0.4 eV per atom on average, and a compound carries its elements' errors in proportion.", "The states at the Fermi level are averaged over about 0.1 eV.", "A label such as Cu1 counts that element's sites, in the structure's order.", "The formation energy is relative to fcc Ca, fcc Cu and diamond Ge."], "structure": {"origin_choice": 2, "cell": {"a": 4.117, "c": 10.174}, "sites": [["Ca", "2c", 0.25, 0.25, 0.2444], ["Cu", "2a", 0.75, 0.25, 0], ["Cu", "2c", 0.25, 0.25, 0.6347], ["Ge", "2b", 0.75, 0.25, 0.5], ["Ge", "2c", 0.25, 0.25, 0.87]], "relaxed_in": "r²SCAN", "before_relaxation": {"source": "a calculated one from the Alexandria database", "space_group": "P4/nmm", "origin_choice": 2, "cell": {"a": 4.215, "c": 10.061}, "sites": [["Ca", "2c", 0.25, 0.25, 0.2438], ["Cu", "2a", 0.75, 0.25, 0], ["Cu", "2c", 0.25, 0.25, 0.6327], ["Ge", "2b", 0.75, 0.25, 0.5], ["Ge", "2c", 0.25, 0.25, 0.8725]]}}, "values": {"formation_energy_eV_per_atom": -0.368, "energy_above_hull_meV_per_atom": 46, "cohesive_energy_eV_per_atom": 3.89, "band_gap_eV": 0.0, "states_at_fermi_level_per_eV_per_atom": 0.35, "unenhanced_sommerfeld_coefficient_mJ_per_K2_per_mol_of_atoms": 0.82, "density_g_per_cm3": 6.02, "volume_Å3_per_atom": 17.25, "magnetic_order": "none", "dimensions_of_bonding": 3, "is_polar": false, "nearest_neighbours_Å": {"Cu–Ge": 2.39, "Ca–Ge": 3.14}, "neighbours": {"Ca": "8 Ge (4 at 3.14 and 4 at 3.32 Å) and 8 Cu (4 at 3.16 and 4 at 3.23 Å) [1 more Ge at 3.81 Å]", "Cu1": "4 Ge at 2.45 Å, 4 Cu at 2.91 Å and 4 Ca at 3.23 Å", "Cu2": "5 Ge (1 at 2.39 and 4 at 2.47 Å) and 4 Ca at 3.16 Å", "Ge1": "4 Cu at 2.47 Å, 4 Ge at 2.91 Å and 4 Ca at 3.32 Å [distorted cuboctahedron]", "Ge2": "5 Cu (1 at 2.39 and 4 at 2.45 Å) and 4 Ca at 3.14 Å"}, "lowest_mixture_of_other_formulas": [{"formula": "Ca2CuGe3", "space_group": "Fmmm", "share_of_atoms": 0.494, "formation_energy_eV_per_atom": -0.593, "structure_is_from": "Alexandria"}, {"formula": "CaCu9Ge4", "space_group": "I4/mcm", "share_of_atoms": 0.494, "formation_energy_eV_per_atom": -0.151, "structure_is_by_analogy": true}, {"formula": "Ge", "share_of_atoms": 0.012}], "energy_above_that_mixture_meV_per_atom": -1}, "notes_on_the_results": {"notes": ["The crystal lies 46 meV per atom above another structure of this formula, one from the Materials Project in space group I4/mmm. That structure has a formation energy of −0.414 eV per atom and 17.2 Å³ per atom, and is listed with 5 atoms in its primitive cell. On its own mesh of k-points, that structure's gap is zero in r²SCAN. The Materials Project or the COD lists a sample in that space group.", "No lower state came from starting with parallel spins."]}, "run_times": {"relaxation_and_ground_state": ["The learned potential PET-MAD, first guess at the structure, which DFT may not use (10 atoms): 9 s on 4 vCPUs (Intel Xeon).", "r²SCAN single point, 5 runs (10 atoms): from 9 s (196 k-points, light settings) to 20 s (576 k-points) on 4 vCPUs (Intel Xeon), summing to 71 s.", "r²SCAN relaxation, 2 runs (10 atoms, 5 steps): 14 s (576 k-points) and 16 s (256 k-points) on 16 vCPUs (Intel Xeon).", "r²SCAN single point with band energies (10 atoms, 256 k-points, bands at 126 k-points): 19 s on 16 vCPUs (Intel Xeon).", "Together these used 18 vCPU-minutes."]}}